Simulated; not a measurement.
{"formula": "HfTaNbIr", "space_group": "F-43m", "property": "relaxed structure and formation energy", "method": {"name": "r²SCAN", "program": "our DFT code", "known_error": "On alloys and other crystals with few anions or none in our tests, it missed measured formation enthalpies by 0.05 eV per atom and volumes by 1.5% on average. Its competing phases and elements may have used any of our builds. Put on one zero, their energies agreed within 0.13 meV per atom in nine of ten, but about one magnetic run in fifty ended in another state."}, "notes": ["A learned potential took the relaxation's first steps, and DFT finished it. No distortion of lower symmetry was looked for, except any that an order of spins or orbitals brings, so the crystal may be unstable against one.", "The values with spin–orbit coupling rest on a further run, with no atom moved. All the others leave it out. In our tests on six compounds, our DFT code and VASP differed by 0.01 eV per atom on average in the coupling's effect on the formation energy.", "The hull is built from a list of measured and predicted phases of these elements, in the same method. Most of those were relaxed by a learned potential and then loosely by DFT, which in a few left the potential's cell as it was.", "In our tests the cohesive energies of 22 transition metals missed by 0.4 eV per atom on average, and a compound carries its elements' errors in proportion.", "The states at the Fermi level are averaged over about 0.1 eV.", "Our list of phases has no other structure of this formula, so none was compared."], "structure": {"cell": {"a": 6.511}, "sites": [["Hf", "4a", 0, 0, 0], ["Ta", "4b", 0.5, 0.5, 0.5], ["Nb", "4c", 0.25, 0.25, 0.25], ["Ir", "4d", 0.75, 0.75, 0.75]], "relaxed_in": "r²SCAN", "before_relaxation": {"source": "a calculated one from the Alexandria database", "space_group": "F-43m", "cell": {"a": 6.54}, "sites": [["Hf", "4a", 0, 0, 0], ["Ta", "4b", 0.5, 0.5, 0.5], ["Nb", "4c", 0.25, 0.25, 0.25], ["Ir", "4d", 0.75, 0.75, 0.75]]}}, "values": {"formation_energy_eV_per_atom": -0.478, "energy_above_hull_meV_per_atom": 90, "cohesive_energy_eV_per_atom": 7.45, "band_gap_eV": 0.0, "states_at_fermi_level_per_eV_per_atom": 0.86, "unenhanced_sommerfeld_coefficient_mJ_per_K2_per_mol_of_atoms": 2.03, "density_g_per_cm3": 15.51, "volume_Å3_per_atom": 17.25, "magnetic_order": "none", "formation_energy_with_spin_orbit_eV_per_atom": -0.497, "band_gap_with_spin_orbit_eV": 0.0, "states_at_fermi_level_with_spin_orbit_per_eV_per_atom": 0.82, "dimensions_of_bonding": 3, "is_polar": false, "nearest_neighbours_Å": {"Hf–Ir": 2.82, "Hf–Nb": 2.82, "Ta–Nb": 2.82}, "neighbours": {"Hf": "4 Nb at 2.82 Å, 4 Ir at 2.82 Å and 6 Ta at 3.26 Å", "Ta": "4 Nb at 2.82 Å, 4 Ir at 2.82 Å and 6 Hf at 3.26 Å", "Nb": "4 Hf at 2.82 Å, 4 Ta at 2.82 Å and 6 Ir at 3.26 Å", "Ir": "4 Hf at 2.82 Å, 4 Ta at 2.82 Å and 6 Nb at 3.26 Å"}, "lowest_mixture_of_other_formulas": [{"formula": "Hf2Ir", "space_group": "Pnma", "share_of_atoms": 0.375, "formation_energy_eV_per_atom": -0.812, "structure_is_from": "OQMD"}, {"formula": "Ta2NbIr", "space_group": "Ama2", "share_of_atoms": 0.292, "formation_energy_eV_per_atom": -0.525, "structure_is_from": "OQMD"}, {"formula": "Nb15Ir", "space_group": "Pm-3m", "share_of_atoms": 0.167, "formation_energy_eV_per_atom": -0.126, "structure_is_from": "our own calculations"}, {"formula": "Ta5NbIr2", "space_group": "P-4m2", "share_of_atoms": 0.167, "formation_energy_eV_per_atom": -0.534, "structure_is_from": "OQMD"}], "energy_above_that_mixture_meV_per_atom": 90}, "notes_on_the_results": {"notes": ["The formation energy is relative to hcp Hf, bcc Ta, bcc Nb and fcc Ir.", "No lower state came from starting with parallel or opposed spins."]}, "run_times": {"relaxation_and_ground_state": ["The learned potential PET-MAD, first guess at the structure, which DFT may not use (4 atoms): 11 s on 4 vCPUs (AMD EPYC).", "Our DFT code, r²SCAN single point, 7 runs: from 8 s (4 atoms, 5×5×5 k-mesh, spin-polarised) to 46 s (8 atoms, 256 k-points, spin-polarised, light settings) on 4 vCPUs (Intel Xeon), summing to 2.0 min.", "Our DFT code, r²SCAN relaxation, 2 runs (4 atoms, 4 steps): 13 s (8×8×8 k-mesh) and 24 s (15×15×15 k-mesh) on 4 vCPUs (Intel Xeon).", "Our DFT code, r²SCAN single point with band energies (4 atoms, 9×9×9 k-mesh, bands at 108 k-points): 12 s on 4 vCPUs (Intel Xeon).", "Our DFT code, r²SCAN single point with density of states (4 atoms, 2,000 k-points): 18 s on 4 vCPUs (Intel Xeon).", "Our DFT code, r²SCAN+SOC single point with density of states (4 atoms, 2,000 k-points): 14 s on 16 vCPUs (Intel Xeon).", "Together these used 17 vCPU-minutes."]}}